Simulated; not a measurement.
{"step": "cyclo[CCHCHCHCH]* → cyclo[CCCHCHCH]* + H*", "face": "Mo(111)", "about": "Part of a network of reactions for the thermal atomic layer deposition of Mo on itself. The slab was cut from the crystal at rev-vdW-DF2's lattice (a = 3.149 Å), and is 9.7 Å thick, with its lowest 50% of atoms held. In rev-vdW-DF2 its surface energy is 8% above that of the lowest face that was tried, (110). In rev-vdW-DF2's tests of this slab with Cl, CO and an adatom, a finer k-mesh than the energies' moved an energy of adsorption by up to 0.03 eV (1.5%), a wider cell (where the site was the same) by 0.010 eV (0.6%), and more held layers by 0.06 eV (3.7%), where the percentages are of those energies' mean size.", "method": "Plane-wave PAW DFT in our DFT code. rev-vdW-DF2 made the structures and vibrations, from starts that learned potentials proposed, and r²SCAN+rVV10, optB88-vdW and RPBE are single points on those structures. optB88-vdW is close kin to rev-vdW-DF2, so their agreement shows little, and RPBE has no dispersion, so it binds large fragments too weakly. A star marks what is adsorbed. Each fragment is alone in its cell on a clean face, where a film that grows is crowded and rough. Energies are electronic, with no zero-point energy unless they say so. The slab is Mo84, with its lowest 42 atoms held, in a cell of 1.20 nm² by 27.5 Å, with a dipole correction. Its k-mesh is 2×2 shifted for structures and 3×3 shifted for energies, which are extrapolated from a Gaussian smearing of 0.2 eV. Each energy had a search for lower electronic states. rev-vdW-DF2's also tested for a magnet, and the other methods have spin only where it found one. Wavenumbers are with the slab held still, so by the reduced mass the stretch of a bond to one of its atoms is too low, by up to about half where that atom is much the lighter. Reactants and products are each at their lowest found, and apart, from runs that aren't among those timed here. Atoms count as bonded within 1.22 times the sum of their covalent radii plus 0.1 Å, and hollows of different stacking aren't told apart.", "search": "The learned potential PET-MAD began 18 scans and 40 guesses with the bonds half made, and refined the lowest, which it also tried at 24 other places. Another learned potential climbed from 32 copies of the lowest tops. DFT tried 3 of the lowest paths, and a lower one may exist. Moves between sites and conformers are taken to be faster than the step. One calculator jumped between all these structures, which is the likely cause of any warning on its trajectory's energy.", "known_errors": ["Against 15 barriers of small molecules on Ru, Rh, Ir and NiAl, derived from measurements (three are those of functionals that match molecular beams, one of them RPBE), the mean absolute error was 0.41 eV (46% of the mean size) in rev-vdW-DF2, 0.50 (55%) in r²SCAN+rVV10, 0.35 (39%) in optB88-vdW and 0.16 (18%) in RPBE. On average rev-vdW-DF2 put the 7 from the gas 0.56 eV (77%) too low, the 5 splittings on the surface 0.29 eV (31%) too low and the 3 recombinations 0.28 eV (22%) too high. In rev-vdW-DF2, 29 differences between them of over 0.2 eV (0.87 on average) were 58% off, and 86% had the right sign. So rev-vdW-DF2 missed our pass mark (0.2 eV and 25%, with differences under 50% off and 85% right in sign). RPBE met it. Trends between faces are barely tested. No measured case had a halogen, a precursor or a large ligand, or was on Mo or a silicide.", "A random 162 steps were searched again on PET-MAD alone, about three times as hard and from another seed. In rev-vdW-DF2 its top was over 0.1 eV lower (about 14% of a typical barrier) in 24, and that much higher in 11. Only 10 of the lower ones were converged saddles that lead to the products, and those were at most 0.5 eV lower.", "As a test of the program alone, VASP made r²SCAN+rVV10 single points on the same structures for 1099 steps of smaller fragments without spin. Its barriers differed from our DFT code's by a mean 0.004 eV (0.6% of their mean size), and by at most 0.03."], "outcome": "The top is a saddle that was converged on DFT's forces, with a negative curvature along its mode. DFT relaxations from its two sides gave the structures before and after it. Those could stop at 0.05 eV/Å, so either may be a shelf and no true minimum.", "top_above_the_reactants_eV": {"rev-vdW-DF2": 0.36, "r²SCAN+rVV10": 0.35, "optB88-vdW": 0.53, "RPBE": 0.62, "range": "0.27 eV, 58% of their mean size (0.18 eV without RPBE)"}, "reaction_energy_eV": {"rev-vdW-DF2": -0.74, "r²SCAN+rVV10": -0.84, "optB88-vdW": -0.61, "RPBE": -0.52, "range": "0.32 eV, 47% of their mean size (0.23 eV without RPBE)", "signs": "agree"}, "rates": {"about": "By transition-state theory, at kT/h over the highest in free energy of the top and the two sides, with no tunnelling, diffusion or count of equivalent paths. Where two fragments meet, a constant is per site, and is to be multiplied by both coverages. The adsorbate's atoms vibrate harmonically on a rigid slab, with imaginary modes and those under 50 cm⁻¹ raised to that, which understates the entropy of what is loosely bound.", "°C": [200, 300, 400], "forward": {"rev-vdW-DF2_zero_point_change_to_the_top_eV": -0.19, "rev-vdW-DF2_prefactor_over_the_top_at_300_°C_per_s": "4.3e+12", "log10_rate_constant_per_s": {"rev-vdW-DF2": [10.8, 11.1, 11.4], "r²SCAN+rVV10": [10.9, 11.2, 11.5], "optB88-vdW": [8.9, 9.6, 10.1], "RPBE": [8.0, 8.9, 9.5], "range": [2.9, 2.3, 2.0], "range_without_RPBE": [2.0, 1.6, 1.4]}}, "backward": {"rev-vdW-DF2_zero_point_change_to_the_top_eV": -0.02, "rev-vdW-DF2_prefactor_over_the_top_at_300_°C_per_s": "5.9e+12", "log10_rate_constant_per_s": {"rev-vdW-DF2": [1.3, 3.3, 4.7], "r²SCAN+rVV10": [0.3, 2.5, 4.0], "optB88-vdW": [0.8, 2.9, 4.4], "RPBE": [0.8, 2.9, 4.4], "range": [1.0, 0.8, 0.7], "range_without_RPBE": [1.0, 0.8, 0.7]}}}, "in_rev-vdW-DF2": {"apart": {"cyclo[CCHCHCHCH]*": "C to 3 Mo; C to 2 Mo; C to 1 Mo (×3)", "cyclo[CCCHCHCH]*": "C to 4 Mo (×2); C to 1 Mo (×2)", "H*": "H to 2 Mo"}, "along_the_path": {"before": {"eV_against_the_top_on_the_structures_mesh": -0.06, "parting_C8–H9_Å": 1.21, "bonded": "C to 4 Mo (×2); C to 1 Mo (×2); H to 2 Mo"}, "top": {"eV_against_the_top_on_the_structures_mesh": 0.0, "parting_C8–H9_Å": 1.45, "bonded": "C to 4 Mo (×2); C to 1 Mo (×2); H to 2 Mo"}, "after": {"eV_against_the_top_on_the_structures_mesh": -0.95, "parting_C8–H9_Å": 2.85, "bonded": "C to 4 Mo (×2); C to 1 Mo (×2); H to 3 Mo"}}, "at_the_top": {"bonds_to_the_slab_Å": {"C1–Mo(s)": [2.23, 2.29, 2.37, 2.46], "C2–Mo(s)": [2.33], "C6–Mo(s)": [2.32], "C8–Mo(s)": [2.29, 2.35, 2.37, 2.4], "H9–Mo(s)": [1.94, 2.0]}, "own_bonds_Å": {"C1–C2": 1.47, "C2–H3": 1.1, "C2–C4": 1.41, "C4–H5": 1.09, "C4–C6": 1.41, "C6–H7": 1.1, "C1–C8": 1.54, "C6–C8": 1.48}, "bader_charge_e": -1.6, "bader_charges_e": {"C1": -0.62, "C2": -0.2, "H3": 0.04, "C4": -0.03, "H5": 0.05, "C6": -0.21, "H7": 0.04, "C8": -0.52, "H9": -0.15}, "work_function_eV": {"clean": 4.27, "with_it": 3.96}, "d_band_centre_of_the_bonded_atoms_when_clean_eV": -0.16, "largest_move_of_a_slab_atom_Å": 0.12, "wavenumbers_cm-1": "799i 168 172 266 282 295 321 543 565 637 676 747 775 827 861 939 1012 1038 1043 1049 1222 1263 1338 1372 3011 3021 3106", "structure_Å": "C1 0.00 0.00 0.75; C2 0.87 0.35 1.89; H3 1.54 -0.36 2.38; C4 0.39 1.52 2.52; H5 0.81 1.95 3.43; C6 -0.79 1.97 1.90; H7 -1.56 2.54 2.44; C8 -1.10 1.08 0.77; H9 -2.45 0.63 1.04; Mo(s) -0.20 0.96 -1.40; Mo(s) 0.63 -1.58 -0.68; Mo(s) 2.29 0.55 0.05; Mo(s) -1.92 -1.03 0.05; Mo(s) -0.96 3.37 0.05; Mo(s) -2.85 1.43 -0.68"}}, "run_times": ["a search for a fragment's poses with the learned potential PET-MAD (93 atoms): 669 s on 16 vCPUs (Intel Xeon).", "a search for a step's saddles with the learned potential PET-MAD (93 atoms): 631 s on 16 vCPUs (AMD EPYC).", "rev-vdW-DF2 search for a saddle and its ends in our DFT code, with the learned potential PET-MAD choosing the steps, 2 runs (93 atoms): 650 to 1,096 s each on 16 vCPUs (AMD EPYC, Intel Xeon).", "rev-vdW-DF2 relaxation of a slab in our DFT code (84 atoms): 71 s on 16 vCPUs (Intel Xeon).", "rev-vdW-DF2 single point on a slab in our DFT code, with a search for lower electronic states, 3 runs (84 to 93 atoms): 73 to 1,091 s each on 16 vCPUs (AMD EPYC, Intel Xeon).", "r²SCAN+rVV10 single point on a slab in our DFT code, with a search for lower electronic states, 2 runs (84 to 93 atoms): 220 to 400 s each on 16 vCPUs (AMD EPYC, Intel Xeon).", "optB88-vdW single point on a slab in our DFT code, with a search for lower electronic states, 2 runs (84 to 93 atoms): 70 to 192 s each on 16 vCPUs (AMD EPYC, Intel Xeon).", "RPBE single point on a slab in our DFT code, with a search for lower electronic states, 2 runs (84 to 93 atoms): 80 to 94 s each on 16 vCPUs (AMD EPYC).", "searches for saddles and their ends with a learned potential, and not DFT (93 atoms): 18 s on one shared H100.", "rev-vdW-DF2 force constants of an adsorbate by finite differences in our DFT code, 2 runs (93 atoms): 521 to 2,135 s each on 16 vCPUs (AMD EPYC, Intel Xeon)."]}